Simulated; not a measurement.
{"material": "amorphous Be₀.₉Si₀.₁O₁.₁ on monolayer WS₂", "family": "amorphous insulators on monolayer channels", "design": {"channel": "WS2", "host": "Be", "guest": "Si", "share": 0.1, "nitrogen": 0}, "what": "one cell of amorphous Be₀.₉Si₀.₁O₁.₁", "formula": "Be62O76Si7", "method": "Quenched from the melt with the learned potential PET-MAD, which also gave the vibrations, and relaxed with its cell in r²SCAN (our DFT code). The gap with vibrations is from one snapshot, so its difference from the gap at rest is noisy. A gap is at Γ. It passes over one filled level for every 20 anions, and up to as many empty ones that are spread over fewer than ten atoms. The optical permittivity is from r²SCAN in VASP.", "check_against_measurements": {"summary": "This method failed its check, against 20 barriers for holes by photoemission on MoS₂ and WS₂ of one or more layers. A change of insulator was 1.31 eV off (root mean square), where 0.5 was allowed and predicting no change gives 1.28. The values were 1.0 eV off, and the worst, one each of TiO₂ and ZnO, 2.5 eV. Three changes of channel on silica were 0.95 eV off, against 0.57. Six conduction edges by internal photoemission were from 0.4 eV too low to 1.4 eV too high. These figures are from before hydrogen was tethered to the anions in the melt. The channel's gap, which the barrier for electrons subtracts, is unchecked, as are the density, the permittivity and the bonds.", "properties": {}}, "caveats": ["By our own rule, a cell is partly crystallised if its cations' strongest Bragg peak is over half a perfect crystal's. Glassy ones have 0.15 to 0.4 of it, and some lie between.", "The hybrid's gaps of these glasses can miss those of real films by about 2 eV either way. Silica's is 9.9 eV against a measured 8.9 (Afanas'ev and Stesmans, 2000)."], "quench_ps": 15.0, "partly_crystallised": false, "density_g_cm3": 2.339, "optical_permittivity_zz": 2.568, "gap_ev": {"r2scan": 5.459, "hse06": 6.606, "dielectric_dependent_pbe0": 8.755, "dielectric_dependent_pbe0_with_vibrations": 8.538}, "cations": {"Be": {"anions_around": 3.435, "median_bond_angstrom": 1.593}, "Si": {"anions_around": 4.0, "median_bond_angstrom": 1.635}}, "largest_force_left_ev_angstrom": 0.059, "structure_from_learned_potential": {"lattice_angstrom": [[11.213, 0.0, 0.0], [0.0, 11.213, 0.0], [0.0, 0.0, 11.213]], "sites_fractional": [["O", 0.7249, 0.7028, 0.7991], ["Be", 0.363, 0.893, 0.5895], ["Be", 0.5431, 0.3222, 0.597], ["Be", 0.6465, 0.838, 0.0505], ["O", 0.7206, 0.1981, 0.3638], ["O", 0.5255, 0.0694, 0.8266], ["Be", 0.2737, 0.7204, 0.1532], ["Be", 0.386, 0.9329, 0.3942], ["Be", 0.2257, 0.7207, 0.412], ["Be", 0.8145, 0.791, 0.847], ["O", 0.4312, 0.9915, 0.511], ["O", 0.4145, 0.9823, 0.2685], ["O", 0.9275, 0.5983, 0.3948], ["Be", 0.127, 0.275, 0.7772], ["O", 0.9198, 0.0462, 0.3393], ["Be", 0.5281, 0.4605, 0.1967], ["Be", 0.3976, 0.5664, 0.505], ["O", 0.0649, 0.244, 0.3638], ["O", 0.3756, 0.2539, 0.8426], ["O", 0.9858, 0.8114, 0.2863], ["O", 0.0189, 0.3678, 0.76], ["Be", 0.4349, 0.7574, 0.0044], ["Be", 0.7835, 0.0638, 0.3237], ["O", 0.8421, 0.7768, 0.475], ["O", 0.2541, 0.5945, 0.5036], ["Si", 0.7367, 0.8808, 0.5126], ["Be", 0.1417, 0.6502, 0.5753], ["Be", 0.7114, 0.8997, 0.2532], ["Be", 0.0166, 0.295, 0.2394], ["O", 0.711, 0.9457, 0.3866], ["Be", 0.212, 0.2513, 0.3633], ["O", 0.2717, 0.3153, 0.4711], ["O", 0.1598, 0.1838, 0.6642], ["O", 0.7696, 0.8854, 0.9456], ["O", 0.5534, 0.9648, 0.0629], ["O", 0.0903, 0.4017, 0.5421], ["Be", 0.1716, 0.5636, 0.224], ["O", 0.2327, 0.9221, 0.6372], ["Be", 0.6874, 0.5254, 0.0645], ["O", 0.7937, 0.5776, 0.589], ["Be", 0.2385, 0.9445, 0.7674], ["Be", 0.2119, 0.1126, 0.923], ["Be", 0.0266, 0.8795, 0.7723], ["Be", 0.1995, 0.4465, 0.453], ["Be", 0.6082, 0.6906, 0.8602], ["Be", 0.2026, 0.3065, 0.5904], ["Be", 0.9212, 0.5256, 0.1621], ["O", 0.0996, 0.7591, 0.4923], ["Si", 0.5933, 0.2358, 0.2983], ["Be", 0.3504, 0.4524, 0.3062], ["O", 0.5011, 0.6113, 0.8118], ["O", 0.1988, 0.7001, 0.2742], ["O", 0.64, 0.4709, 0.9488], ["Be", 0.3992, 0.1206, 0.8278], ["Be", 0.8631, 0.0295, 0.697], ["Be", 0.3597, 0.3529, 0.7442], ["Be", 0.4859, 0.1145, 0.5071], ["O", 0.2919, 0.0425, 0.8392], ["O", 0.587, 0.5704, 0.1489], ["Si", 0.7998, 0.6355, 0.4579], ["Be", 0.5786, 0.1666, 0.7418], ["O", 0.2461, 0.3446, 0.0368], ["O", 0.8282, 0.3359, 0.8953], ["Be", 0.1566, 0.944, 0.1109], ["O", 0.5028, 0.6055, 0.5846], ["Be", 0.1038, 0.5626, 0.0295], ["Si", 0.0708, 0.0875, 0.6051], ["Be", 0.0096, 0.1157, 0.4114], ["Be", 0.9777, 0.7492, 0.4117], ["O", 0.7835, 0.9696, 0.612], ["O", 0.2087, 0.4642, 0.3136], ["O", 0.115, 0.9941, 0.2275], ["O", 0.7989, 0.5722, 0.1286], ["O", 0.8978, 0.5513, 0.8221], ["Be", 0.588, 0.4793, 0.3972], ["O", 0.8276, 0.0883, 0.817], ["Si", 0.942, 0.4209, 0.8706], ["O", 0.742, 0.0195, 0.1948], ["Be", 0.7172, 0.4649, 0.601], ["Be", 0.1169, 0.3142, 0.0202], ["O", 0.536, 0.1859, 0.6119], ["O", 0.703, 0.1073, 0.9861], ["O", 0.5629, 0.1784, 0.1721], ["Be", 0.176, 0.8919, 0.5109], ["O", 0.2276, 0.3783, 0.7155], ["Be", 0.9211, 0.4605, 0.3655], ["O", 0.109, 0.0202, 0.4818], ["O", 0.0631, 0.2258, 0.1283], ["O", 0.4242, 0.798, 0.6785], ["Si", 0.8204, 0.0223, 0.9514], ["O", 0.9657, 0.172, 0.5471], ["O", 0.0319, 0.4353, 0.9875], ["O", 0.1014, 0.6496, 0.9149], ["O", 0.6288, 0.7988, 0.5487], ["O", 0.565, 0.758, 0.9674], ["O", 0.169, 0.8096, 0.0718], ["O", 0.1862, 0.0603, 0.045], ["Si", 0.1869, 0.7633, 0.933], ["O", 0.6044, 0.3811, 0.2884], ["Be", 0.9989, 0.95, 0.2816], ["O", 0.6909, 0.5946, 0.3713], ["Be", 0.4067, 0.7164, 0.7854], ["O", 0.6467, 0.3838, 0.5124], ["Be", 0.452, 0.9137, 0.1572], ["Be", 0.9938, 0.3055, 0.4914], ["Be", 0.6897, 0.3908, 0.8434], ["O", 0.0046, 0.9976, 0.7005], ["O", 0.4841, 0.1832, 0.3816], ["O", 0.3002, 0.836, 0.4443], ["O", 0.399, 0.4601, 0.9531], ["Be", 0.5807, 0.0382, 0.9445], ["O", 0.4456, 0.5007, 0.3966], ["O", 0.6815, 0.789, 0.1808], ["O", 0.2703, 0.1744, 0.2659], ["O", 0.655, 0.2611, 0.7981], ["O", 0.9462, 0.039, 0.0119], ["Be", 0.7535, 0.3083, 0.4432], ["O", 0.9406, 0.7807, 0.7936], ["Be", 0.6909, 0.6463, 0.2076], ["O", 0.112, 0.2095, 0.9052], ["Be", 0.5297, 0.5258, 0.6956], ["O", 0.3918, 0.792, 0.1276], ["Be", 0.0474, 0.1295, 0.0225], ["O", 0.0384, 0.604, 0.1553], ["Be", 0.5129, 0.5118, 0.918], ["Be", 0.5256, 0.7384, 0.6023], ["Be", 0.7634, 0.2112, 0.8621], ["O", 0.0871, 0.5986, 0.6862], ["O", 0.1462, 0.8673, 0.8404], ["O", 0.9468, 0.4125, 0.2409], ["Be", 0.3216, 0.4618, 0.0754], ["Be", 0.778, 0.5875, 0.7423], ["O", 0.4653, 0.4024, 0.675], ["Be", 0.3962, 0.1216, 0.2816], ["Be", 0.006, 0.6476, 0.7954], ["Be", 0.3454, 0.3363, 0.9469], ["O", 0.4003, 0.4276, 0.1851], ["Be", 0.1688, 0.1218, 0.1839], ["Be", 0.0997, 0.4568, 0.677], ["O", 0.6794, 0.4798, 0.7302], ["Be", 0.6433, 0.0772, 0.1223], ["Be", 0.067, 0.7294, 0.2146], ["O", 0.3305, 0.744, 0.9038], ["O", 0.2413, 0.5811, 0.0949], ["O", 0.8725, 0.3696, 0.4572]]}, "structure_after_r2scan": {"lattice_angstrom": [[11.252, 0.116, -0.127], [0.116, 10.974, 0.057], [-0.127, 0.057, 11.334]], "sites_fractional": [["O", 0.7207, 0.7068, 0.7976], ["Be", 0.3639, 0.9004, 0.5949], ["Be", 0.5433, 0.3236, 0.5972], ["Be", 0.6453, 0.8356, 0.0529], ["O", 0.7211, 0.1964, 0.3659], ["O", 0.5287, 0.0644, 0.8258], ["Be", 0.272, 0.7194, 0.152], ["Be", 0.3837, 0.9297, 0.3947], ["Be", 0.2225, 0.72, 0.4097], ["Be", 0.8123, 0.7902, 0.8503], ["O", 0.4245, 0.995, 0.5096], ["O", 0.4171, 0.9788, 0.2704], ["O", 0.9256, 0.5998, 0.394], ["Be", 0.1277, 0.272, 0.7775], ["O", 0.922, 0.0494, 0.3367], ["Be", 0.5272, 0.4596, 0.1975], ["Be", 0.3978, 0.567, 0.5076], ["O", 0.0656, 0.2458, 0.3624], ["O", 0.3804, 0.2546, 0.8413], ["O", 0.9802, 0.8117, 0.2848], ["O", 0.0189, 0.3672, 0.7584], ["Be", 0.4351, 0.7543, 0.0063], ["Be", 0.7858, 0.0652, 0.3218], ["O", 0.8416, 0.7796, 0.4776], ["O", 0.2529, 0.5908, 0.5055], ["Si", 0.7349, 0.8859, 0.511], ["Be", 0.1401, 0.6496, 0.5743], ["Be", 0.713, 0.9002, 0.253], ["Be", 0.0164, 0.2939, 0.2369], ["O", 0.7103, 0.9486, 0.3833], ["Be", 0.2112, 0.2521, 0.3667], ["O", 0.2714, 0.3106, 0.4773], ["O", 0.1584, 0.1811, 0.6661], ["O", 0.7707, 0.8799, 0.9529], ["O", 0.554, 0.9662, 0.0639], ["O", 0.0892, 0.4038, 0.5412], ["Be", 0.1721, 0.5602, 0.2229], ["O", 0.2328, 0.9208, 0.6385], ["Be", 0.6849, 0.5244, 0.0639], ["O", 0.7946, 0.5775, 0.5894], ["Be", 0.2377, 0.9442, 0.7677], ["Be", 0.215, 0.1076, 0.9265], ["Be", 0.0234, 0.8821, 0.773], ["Be", 0.2013, 0.4469, 0.4552], ["Be", 0.6078, 0.69, 0.8611], ["Be", 0.201, 0.3045, 0.5926], ["Be", 0.9191, 0.5279, 0.1587], ["O", 0.0979, 0.7593, 0.4892], ["Si", 0.5942, 0.2357, 0.2982], ["Be", 0.3521, 0.4507, 0.3093], ["O", 0.5002, 0.6113, 0.8115], ["O", 0.1962, 0.6992, 0.2723], ["O", 0.6423, 0.4713, 0.9465], ["Be", 0.4021, 0.1175, 0.829], ["Be", 0.8603, 0.029, 0.6973], ["Be", 0.3603, 0.3533, 0.7413], ["Be", 0.4838, 0.1171, 0.5059], ["O", 0.2953, 0.0393, 0.8424], ["O", 0.5847, 0.5685, 0.1464], ["Si", 0.7998, 0.6362, 0.4589], ["Be", 0.5795, 0.1633, 0.7408], ["O", 0.2515, 0.338, 0.0339], ["O", 0.8313, 0.3331, 0.8922], ["Be", 0.1603, 0.9412, 0.1131], ["O", 0.5029, 0.6111, 0.5849], ["Be", 0.1026, 0.5621, 0.0283], ["Si", 0.0685, 0.0876, 0.6037], ["Be", 0.0104, 0.1179, 0.4104], ["Be", 0.9745, 0.7515, 0.4108], ["O", 0.7795, 0.9795, 0.607], ["O", 0.2102, 0.46, 0.3154], ["O", 0.1168, 0.9911, 0.2274], ["O", 0.7953, 0.5742, 0.1269], ["O", 0.8974, 0.5534, 0.8206], ["Be", 0.5874, 0.4822, 0.3988], ["O", 0.8273, 0.0806, 0.8196], ["Si", 0.9433, 0.4191, 0.8681], ["O", 0.7472, 0.0194, 0.1928], ["Be", 0.7155, 0.4664, 0.6023], ["Be", 0.1214, 0.3123, 0.0187], ["O", 0.5346, 0.1849, 0.6118], ["O", 0.7057, 0.1075, 0.9857], ["O", 0.5689, 0.1838, 0.1703], ["Be", 0.177, 0.8912, 0.5106], ["O", 0.2269, 0.3783, 0.7158], ["Be", 0.916, 0.4618, 0.3589], ["O", 0.1084, 0.0209, 0.4823], ["O", 0.0661, 0.2258, 0.1274], ["O", 0.4303, 0.8064, 0.6833], ["Si", 0.8229, 0.0179, 0.9553], ["O", 0.965, 0.1762, 0.5433], ["O", 0.0341, 0.4334, 0.9845], ["O", 0.102, 0.6492, 0.913], ["O", 0.628, 0.8046, 0.5472], ["O", 0.5644, 0.7561, 0.9684], ["O", 0.1713, 0.8084, 0.0679], ["O", 0.1926, 0.0579, 0.0486], ["Si", 0.1877, 0.7631, 0.9313], ["O", 0.6059, 0.384, 0.2926], ["Be", 0.999, 0.9516, 0.2779], ["O", 0.6901, 0.596, 0.3726], ["Be", 0.4082, 0.7216, 0.7873], ["O", 0.6473, 0.383, 0.5159], ["Be", 0.4542, 0.9115, 0.1587], ["Be", 0.9928, 0.3097, 0.489], ["Be", 0.6915, 0.3912, 0.8415], ["O", 0.0008, 0.9983, 0.6963], ["O", 0.4861, 0.1832, 0.3787], ["O", 0.2969, 0.8346, 0.4424], ["O", 0.4024, 0.461, 0.9595], ["Be", 0.5839, 0.0359, 0.9449], ["O", 0.4451, 0.5017, 0.3998], ["O", 0.6782, 0.7886, 0.1836], ["O", 0.2693, 0.1746, 0.2703], ["O", 0.6558, 0.2599, 0.7957], ["O", 0.95, 0.0358, 0.0137], ["Be", 0.753, 0.3083, 0.4434], ["O", 0.9362, 0.7851, 0.7954], ["Be", 0.6882, 0.6447, 0.2072], ["O", 0.1129, 0.2058, 0.9052], ["Be", 0.5295, 0.5285, 0.6958], ["O", 0.3923, 0.7889, 0.1275], ["Be", 0.0503, 0.1274, 0.0227], ["O", 0.0358, 0.6044, 0.1516], ["Be", 0.5131, 0.5109, 0.9184], ["Be", 0.5278, 0.7454, 0.6045], ["Be", 0.7639, 0.208, 0.8622], ["O", 0.0843, 0.602, 0.6849], ["O", 0.1442, 0.87, 0.839], ["O", 0.9435, 0.4125, 0.2371], ["Be", 0.3233, 0.4567, 0.078], ["Be", 0.7769, 0.5908, 0.7409], ["O", 0.4633, 0.4051, 0.6729], ["Be", 0.3943, 0.1196, 0.2867], ["Be", 0.005, 0.6494, 0.794], ["Be", 0.3491, 0.3362, 0.9451], ["O", 0.4005, 0.4242, 0.1903], ["Be", 0.1705, 0.1215, 0.1863], ["Be", 0.0977, 0.4576, 0.6757], ["O", 0.6785, 0.4826, 0.7291], ["Be", 0.6469, 0.08, 0.1212], ["Be", 0.0615, 0.7269, 0.2173], ["O", 0.3308, 0.7443, 0.9032], ["O", 0.2389, 0.5763, 0.0964], ["O", 0.8699, 0.3725, 0.4511]]}, "run_times": ["r²SCAN and HSE06 on the channel in our DFT code, 2 runs (3 to 12 atoms): 22 to 28 s each on 16 vCPUs (AMD EPYC, Intel Xeon).", "melt, quench and vibrations of the glass with PET-MAD, 6 runs (145 atoms): 2,583 to 5,007 s each on 4 vCPUs (AMD EPYC).", "r²SCAN relaxation of the glass in our DFT code, 6 runs (145 atoms): 66 to 202 s each on 16 vCPUs (AMD EPYC).", "levels of the glass in our DFT code, once with HSE06 and twice with dielectric-dependent PBE0, 6 runs (145 atoms): 202 to 421 s each on 16 vCPUs (AMD EPYC, Intel Xeon).", "melt and quench of the film with PET-MAD, 16 runs (172 atoms): 2,074 to 4,682 s each on 4 vCPUs (AMD EPYC).", "relaxation of the sheet on the film with PET-MAD and D3, 16 runs (208 atoms): 339 to 946 s each on 4 vCPUs (AMD EPYC).", "r²SCAN+rVV10 relaxation of the stack in our DFT code, 16 runs (208 atoms): 47 to 109 s each on 16 vCPUs (AMD EPYC, Intel Xeon)."]}